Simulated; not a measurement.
{"series": "Ru–N pairs in conductors", "what_changes": "the host", "about": "These values are gathered from the members' own records, and the series may have further members that aren't given here. A pair of members is compared in the methods that have both. The methods disagree on it if two put it in opposite orders, each by more than any stated margin, and it's otherwise too close to tell if one is within that margin. Signs are counted likewise. A percentage is null where the mean size is within the margin. Agreement between methods doesn't show that they're right.", "quantities": [{"quantity": "the greatest binding energy among the forms calculated, positive where the two attract, in eV", "methods_and_checks": [{"for": ["Al, with Ru (in place of Al) and N (between the sites)"], "about": "Plane-wave PAW DFT in VASP 6.6.1, at 0 K and with no zero-point energy, in one periodic supercell of the ideal crystal. The learned potential PET-MAD proposed starts, and r²SCAN relaxed them. PBEsol and RPBE are single points on those structures, scaled to each one's own volume, and might themselves prefer others. r²SCAN is corrected to a denser k-mesh, on which the other two ran self-consistently. All three share r²SCAN's correction for elastic images. Against five measured pairs of substitutional metals in Cu and Ag, r²SCAN's mean error is 0.03 eV (29%), and it missed our mark on their differences, so close members may be out of order. It binds six measured pairs with interstitial guests in Nb and Ta 8 to 80% too weakly, which met our mark for two interstitials, and missed it for an interstitial with a substitutional guest. Compounds haven't been checked. In three tests in Al and Cu, a larger cell moved r²SCAN's values by 0.001 to 0.08 eV (2 to 60%)."}, {"for": ["Cu, with Ru (in place of Cu) and N (between the sites)", "CuAl₂, with Ru (in place of Cu) and N (between the sites)", "Mo, with Ru (in place of Mo) and N (between the sites)"], "about": "Plane-wave PAW DFT in VASP 6.6.1, at 0 K and with no zero-point energy, in one periodic supercell of the ideal crystal. The learned potential PET-MAD proposed starts, and r²SCAN relaxed them. PBEsol and RPBE are single points on those structures, scaled to each one's own volume, and might themselves prefer others. All three share r²SCAN's corrections for a denser k-mesh and for elastic images. Against five measured pairs of substitutional metals in Cu and Ag, r²SCAN's mean error is 0.03 eV (29%), and it missed our mark on their differences, so close members may be out of order. It binds six measured pairs with interstitial guests in Nb and Ta 8 to 80% too weakly, which met our mark for two interstitials, and missed it for an interstitial with a substitutional guest. Compounds haven't been checked. In three tests in Al and Cu, a larger cell moved r²SCAN's values by 0.001 to 0.08 eV (2 to 60%)."}], "members": [{"member": "Al, with Ru (in place of Al) and N (between the sites)", "note": "r²SCAN's are 4.29 Å apart. Its own record lists doubts.", "r²SCAN": 0.037, "PBEsol": 0.03, "RPBE": 0.022}, {"member": "Cu, with Ru (in place of Cu) and N (between the sites)", "note": "r²SCAN's are 1.86 Å apart. Its own record lists doubts.", "r²SCAN": 0.615, "PBEsol": 0.64, "RPBE": 0.648}, {"member": "CuAl₂, with Ru (in place of Cu) and N (between the sites)", "note": "r²SCAN's are 3.84 Å apart. Its own record lists doubts.", "r²SCAN": 0.09, "PBEsol": 0.093, "RPBE": 0.099}, {"member": "Mo, with Ru (in place of Mo) and N (between the sites)", "note": "r²SCAN's are 1.93 Å apart. Its own record lists doubts.", "r²SCAN": 0.241, "PBEsol": 0.244, "RPBE": 0.194}], "agreement": {"margin": 0.02, "all methods": {"on_each_member's_sign": {"agree": 4, "disagree": 0}, "on_each_pair's_order": {"agree": 6, "disagree": 0}}, "PBEsol against r²SCAN": {"on_each_member's_sign": {"agree": 4, "disagree": 0}, "on_each_pair's_order": {"agree": 6, "disagree": 0}, "mean_difference": 0.006, "mean_absolute_difference_as_percent_of_the_mean_size": 3.9, "mean_absolute_difference_in_changes_between_members_as_percent_of_their_mean_size": 5.1}, "RPBE against r²SCAN": {"on_each_member's_sign": {"agree": 4, "disagree": 0}, "on_each_pair's_order": {"agree": 6, "disagree": 0}, "mean_difference": -0.005, "mean_absolute_difference_as_percent_of_the_mean_size": 10.6, "mean_absolute_difference_in_changes_between_members_as_percent_of_their_mean_size": 14.0}}}, {"quantity": "the binding energy of the closest form calculated (r²SCAN's lowest of any within 0.15 Å of the least distance), positive where the two attract, in eV", "methods_and_checks": [{"for": ["Al, with Ru (in place of Al) and N (between the sites)"], "about": "Plane-wave PAW DFT in VASP 6.6.1, at 0 K and with no zero-point energy, in one periodic supercell of the ideal crystal. The learned potential PET-MAD proposed starts, and r²SCAN relaxed them. PBEsol and RPBE are single points on those structures, scaled to each one's own volume, and might themselves prefer others. r²SCAN is corrected to a denser k-mesh, on which the other two ran self-consistently. All three share r²SCAN's correction for elastic images. Against five measured pairs of substitutional metals in Cu and Ag, r²SCAN's mean error is 0.03 eV (29%), and it missed our mark on their differences, so close members may be out of order. It binds six measured pairs with interstitial guests in Nb and Ta 8 to 80% too weakly, which met our mark for two interstitials, and missed it for an interstitial with a substitutional guest. Compounds haven't been checked. In three tests in Al and Cu, a larger cell moved r²SCAN's values by 0.001 to 0.08 eV (2 to 60%)."}, {"for": ["Cu, with Ru (in place of Cu) and N (between the sites)", "CuAl₂, with Ru (in place of Cu) and N (between the sites)", "Mo, with Ru (in place of Mo) and N (between the sites)"], "about": "Plane-wave PAW DFT in VASP 6.6.1, at 0 K and with no zero-point energy, in one periodic supercell of the ideal crystal. The learned potential PET-MAD proposed starts, and r²SCAN relaxed them. PBEsol and RPBE are single points on those structures, scaled to each one's own volume, and might themselves prefer others. All three share r²SCAN's corrections for a denser k-mesh and for elastic images. Against five measured pairs of substitutional metals in Cu and Ag, r²SCAN's mean error is 0.03 eV (29%), and it missed our mark on their differences, so close members may be out of order. It binds six measured pairs with interstitial guests in Nb and Ta 8 to 80% too weakly, which met our mark for two interstitials, and missed it for an interstitial with a substitutional guest. Compounds haven't been checked. In three tests in Al and Cu, a larger cell moved r²SCAN's values by 0.001 to 0.08 eV (2 to 60%)."}], "members": [{"member": "Al, with Ru (in place of Al) and N (between the sites)", "note": "r²SCAN's are 2.13 Å apart. Its own record lists doubts.", "r²SCAN": -0.873, "PBEsol": -0.784, "RPBE": -0.791}, {"member": "Cu, with Ru (in place of Cu) and N (between the sites)", "note": "r²SCAN's are 1.86 Å apart. Its own record lists doubts.", "r²SCAN": 0.615, "PBEsol": 0.64, "RPBE": 0.648}, {"member": "CuAl₂, with Ru (in place of Cu) and N (between the sites)", "note": "r²SCAN's are 3.22 Å apart. Its own record lists doubts.", "r²SCAN": -0.133, "PBEsol": -0.126, "RPBE": -0.103}, {"member": "Mo, with Ru (in place of Mo) and N (between the sites)", "note": "r²SCAN's are 1.93 Å apart. Its own record lists doubts.", "r²SCAN": 0.241, "PBEsol": 0.244, "RPBE": 0.194}], "agreement": {"margin": 0.02, "all methods": {"on_each_member's_sign": {"agree": 4, "disagree": 0}, "on_each_pair's_order": {"agree": 6, "disagree": 0}}, "PBEsol against r²SCAN": {"on_each_member's_sign": {"agree": 4, "disagree": 0}, "on_each_pair's_order": {"agree": 6, "disagree": 0}, "mean_difference": 0.031, "mean_absolute_difference_as_percent_of_the_mean_size": 6.7, "mean_absolute_difference_in_changes_between_members_as_percent_of_their_mean_size": 5.7}, "RPBE against r²SCAN": {"on_each_member's_sign": {"agree": 4, "disagree": 0}, "on_each_pair's_order": {"agree": 6, "disagree": 0}, "mean_difference": 0.0245, "mean_absolute_difference_as_percent_of_the_mean_size": 10.3, "mean_absolute_difference_in_changes_between_members_as_percent_of_their_mean_size": 8.1}}}]}